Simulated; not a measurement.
{"formula": "Mo6AlGe", "space_group": "Pm-3", "property": "electron–phonon coupling and superconductivity", "method": {"name": "Harmonic phonons and their coupling to the electrons by linear response in r²SCAN, without spin–orbit coupling, and then the isotropic Eliashberg equations, with an assumed μ* of 0.13, the conventional value (arXiv:cond-mat/9604124), which we take at the phonons' root mean square energy", "program": "dft", "known_error": "In our tests on 39 superconductors it gave 0.3 to 5.5 times the measured transition temperature, and typically 1.3 times, on 20 its λ was typically 1.5 times the value inferred from experiment, and a few metals that hardly superconduct, or don't, got transitions of up to 12 K."}, "notes": ["The mesh of phonons stands for a supercell 15 Å wide. The electrons' smearing of 0.4 eV, with which the phonons were calculated, can hide a weak charge-density wave. For the sums over the Fermi surface, the phonons and their coupling were interpolated onto a much denser mesh.", "Our own script gets the gap at 0 K, which is Δ and not 2Δ, from the isotropic transition by Mitrović's fit, the coherence length from that gap, and the penetration depth from λ and the plasma energy, as means over directions for a crystal without defects."], "structure": {"cell": {"a": 4.941}, "sites": [["Mo", "6f", 0.2501, 0, 0.5], ["Al", "1a", 0, 0, 0], ["Ge", "1b", 0.5, 0.5, 0.5]], "relaxed_in": "r²SCAN", "starting_structure": "a calculated one, made by putting other elements into a structure from the Materials Project or the Crystallography Open Database and relaxing it with the learned potential PET-OMat"}, "values": {"electron_phonon_coupling_lambda": 0.48, "lambda_by_the_element_that_moves": {"Mo": 0.4, "Al": 0.02, "Ge": 0.05}, "three_lowest_branches_share_of_lambda_percent": 12, "most_strongly_coupled_share_of_the_zone_that_gives_half_of_lambda_percent": 46, "superconducting_temperature_K": 1.4, "superconducting_temperature_at_other_mu_star_K": {"0.10": 2.6, "0.16": 0.67}, "superconducting_temperature_anisotropic_K": 1.7, "superconducting_temperature_by_mcmillans_formula_K": 1.6, "superconducting_temperature_by_allen_and_dynes_formula_K": 1.6, "superconducting_gap_meV": 0.22, "gap_spread_percent": 39, "london_penetration_depth_nm": 47, "coherence_length_nm": 350, "sommerfeld_coefficient_with_phonon_enhancement_mJ_per_K2_per_mol_of_formula_units": 15, "states_of_both_spins_at_fermi_level_per_eV_per_atom": 0.52, "plasma_energy_eV": 5.1, "root_mean_square_fermi_speed_1e6_m_per_s": 0.53, "coupling_weighted_logarithmic_mean_phonon_energy_meV": 23, "coupling_weighted_root_mean_square_phonon_energy_meV": 25, "lambda_times_mean_square_phonon_energy_meV2": 300, "phonon_energy_below_which_half_of_lambda_lies_meV": 23, "highest_phonon_energy_meV": 44}, "ground_state": {"method": "r²SCAN", "program": "dft", "energy_above_hull_meV_per_atom": 0, "magnetic_order": "none"}, "notes_on_the_results": {"notes": ["The anisotropic transition temperature is from equations that let the gap vary over the Fermi surface, and follow the density of states away from the Fermi level. At a quarter of that temperature, the middle 90% of the states at the Fermi level have gaps of 0.20 to 0.30 meV, a spread of 39% of their mean.", "With an eighth of the points on the mesh for the Fermi surface, λ comes out within 1%, and the transition within 0.1 K. The full mesh's density of states is within 3% of the converged one. The phonons' own mesh wasn't refined. The phonons were calculated directly at none of the wavevectors that would double the primitive cell, so an instability there could be missed."]}, "run_times": {"this_property": ["r²SCAN single point, 2 runs (8 atoms): 4 s (5×5×5 k-mesh) and 6 s (686 k-points) on 4 vCPUs (AMD EPYC).", "r²SCAN relaxation (8 atoms, 432 k-points, 2 steps): 5 s on 4 vCPUs (AMD EPYC).", "r²SCAN DFPT electron–phonon coupling with its ground state, Boltzmann resistivity and Eliashberg equations (8 atoms, 6×6×6 k-mesh, 3×3×3 q-mesh, 18×18×18 fine k- and q-mesh): 7.8 min on 60 vCPUs (AMD EPYC).", "Together these used 7.8 vCPU-hours."]}}